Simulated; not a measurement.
{"formula": "SrCuSn3", "space_group": "Cmcm", "property": "optical response and colour of a metal", "method": {"name": "r²SCAN", "program": "dft", "known_error": "In our tests on 21 metals, its reflectance near 633 nm missed the measured one by 4 percentage points in the median, but by 19 to 28 in copper, TiN and AuAl₂, and in an earlier test by 38 in VN."}, "notes": ["The spectrum is that of independent particles, without local fields or spin–orbit coupling. The free electrons' damping isn't calculated, but taken as 0.1 eV. The transitions between bands are smeared by 0.1 eV, and their lifetimes, which would smooth peaks and dips, are left out.", "A reflectance is a flat surface's at normal incidence, and the colour is that of its mirror reflection in daylight. They and ε are means over polarisations. The film is free-standing and has that mean ε, and the sunlight is AM1.5G. The sphere is far smaller than the wavelength, and a value for a range is a mean over photon energy.", "r²SCAN puts the filled d bands of Cu too high, so any transitions from them begin too low, in a true metal by some tenths of an eV.", "The lowest plasmon is taken as the first energy at which ε₁ rises through zero with an ε₂ under 2, or under 5 if that zero is sharp. The strongest peak of energy loss can lie far higher. Over 8 eV ε₁ often grazes zero, so the plasmon can be many eV wide, and another zero could have counted. Its energy hasn't been tested against measurement.", "The remaining notes are on the crystal's structure and ground state.", "r²SCAN puts grey tin, the reference for Sn, about 0.1 eV per atom too far below white tin, the metal (against the real difference in Mehl et al., arXiv:2010.07168). So a metal's formation energy can be about 0.1 eV too high for each Sn atom, as our fit to measured intermetallics also finds, with a wide scatter. That changes its energy above the hull only where elemental Sn is a competing phase."], "values": {"unscreened_plasma_energy_of_free_electrons_eV": 4.44, "least_unscreened_plasma_energy_over_polarisations_eV": 2.04, "polarisation_of_plasmon_and_onset": "along a", "lowest_plasmon_eV": 12.48, "interband_onset_eV": null, "reflectance_percent": {"450 nm": 53, "550 nm": 61, "633 nm": 63, "650 nm": 63}, "permittivity_at_633_nm": {"ε1": -3.8, "ε2": 19}, "interband_ε2": {"0.5 eV": 56, "0.75 eV": 47, "1 eV": 32, "1.25 eV": 24, "1.5 eV": 22, "2 eV": 19, "3 eV": 13, "5 eV": 6.7}, "plasmonic_quality_−ε1/ε2_at_633_nm": 0.2, "colour_CIELAB": {"L*": 82, "a*": -1, "b*": 6, "C*": 6}, "sunlight_absorbed_by_an_opaque_piece_percent": 37, "daylight_through_a_10_nm_film_percent": 25, "width_of_hyperbolic_range_eV": 0.0, "absorption_of_a_small_sphere_in_water_um2_per_um3": {"400 to 700 nm": 19, "700 to 1350 nm": 4.2}, "mean_interband_ε2_from_800_to_2500_nm": 35}, "structure": {"cell": {"a": 4.658, "b": 24.393, "c": 4.594}, "sites": [["Sr", "4c", 0, 0.0816, 0.25], ["Cu", "4c", 0, 0.3613, 0.25], ["Sn", "4c", 0, 0.4659, 0.25], ["Sn", "4c", 0, 0.6908, 0.25], ["Sn", "4c", 0, 0.8079, 0.25]], "relaxed_in": "r²SCAN", "starting_structure": "a calculated one from the Alexandria database"}, "ground_state": {"method": "r²SCAN", "program": "dft", "energy_above_hull_meV_per_atom": 8, "magnetic_order": "none"}, "notes_on_the_results": {"notes": ["The free electrons' plasma energy is 4.44 eV (5.3 along a, 2.0 along b and 5.2 along c). The plasmon is given for light polarised along a, where the crystal conducts best. With the transitions between bands, the lowest plasmon lies at 12.48 eV, where that polarisation's ε₁ rises through zero and ε₂, with the free electrons' part, is 0.38.", "For light polarised along a, the ε₂ of the transitions between bands is already over 1 at 0.3 eV, the lowest energy that is looked at, so no onset is given. A clear window, in which it stays under 1 just above the plasmon, is looked for only where the plasmon lies under 5 eV.", "At 633 nm, by axis, ε is −12 + 12i along a, 10 + 27i along b and −9.9 + 19i along c. Depending on the polarisation, it reflects 69% along a, 54% along b and 65% along c, a contrast of 15 points.", "The absorption of a small sphere of it in water has no strong, clear peak between 0.5 and 5 eV, but rises to 79 μm² per μm³ by 5 eV. The sphere's plasmon needs ε₁ near −3.5 and a small ε₂.", "From 0.3 eV, the lowest energy that is looked at, to 2.50 eV, ε₁ is negative for one polarisation and positive for another. But to count as hyperbolic it has to be larger in size than ε₂ in both, and no such range is 0.05 eV wide. Within that stretch it comes nearest at 1.60 eV, where ε is −16 + 18i along a, 16 + 22i along b and −12 + 24i along c."]}, "run_times": {"this_property": ["r²SCAN single point with independent-particle optics (10 atoms, 240 k-points, 154 bands, k·p interpolation between the k-points): 94 s on 4 vCPUs (AMD EPYC)."]}}